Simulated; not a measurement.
{"formula": "TaAl3", "space_group": "I4/mmm", "property": "relaxed structure and ground state", "method": {"name": "PBE+D3", "program": "dft", "in_general": "The crystal is relaxed with density functional theory in a plane-wave PAW code, using PBE+D3, with spin. That is PBE, a GGA functional, with the D3(BJ) correction for dispersion forces. DFT starts from a learned potential's guess (PET-MAD or PET-OMat) where that lies near the starting structure, and from the starting structure too where the guess goes far. A few collinear magnetic orders are tried wherever a moment survives, and the relaxation keeps the starting symmetry unless such an order lowers it. All this is at 0 K, for perfectly ordered crystals, without zero-point energy, spin–orbit coupling or a Hubbard U."}, "values": {"volume_Å3_per_atom": 15.4, "density_g_per_cm3": 7.06, "formation_energy_eV_per_atom": -0.336, "band_gap_eV": 0.0, "magnetic_order": "none"}, "structure": {"cell": {"a": 3.815, "c": 8.466}, "sites": [["Ta", "2a", 0, 0, 0], ["Al", "2b", 0, 0, 0.5], ["Al", "4d", 0, 0.5, 0.25]], "relaxed_in": "PBE+D3", "starting_structure": "a measured one from the Crystallography Open Database", "before_relaxation": {"space_group": "I4/mmm", "cell": {"a": 3.841, "c": 8.54}, "sites": [["Ta", "2a", 0, 0, 0], ["Al", "2b", 0, 0, 0.5], ["Al", "4d", 0, 0.5, 0.25]]}}, "measured": ["Measured at an unlisted temperature: a = 3.841 Å and c = 8.540 Å (Condron et al., Inorganic Chemistry, 2003; COD 4312726). The relaxed volume is 2.2% smaller."], "notes_on_the_results": {"notes": ["Relaxed TaAl₃: space group I4/mmm, 4 atoms in the primitive cell, 15.40 Å³ per atom, 7.06 g/cm³", "Neighbours: Ta has 12 Al (4 at 2.70 and 8 at 2.85 Å) [cuboctahedron]. Al1 has 4 Ta at 2.70 Å and 8 Al at 2.85 Å [cuboctahedron]. Al2 has 8 Al (4 at 2.70 and 4 at 2.85 Å) and 4 Ta at 2.85 Å [cuboctahedron]. The shortest Ta–Ta distance is 3.82 Å.", "Formation energy: −0.336 eV per atom, from bcc Ta (space group Im-3m) and fcc Al (space group Fm-3m).", "Magnetism: no moments survive from a start with parallel spins.", "Band gap (PBE+D3): none, as the valence and conduction bands overlap, by at least 0.50 eV. The density of states at the Fermi level, averaged over about 0.1 eV, is 0.17 per eV per atom."]}, "run_times": {"this_calculation": ["PBE+D3 single point, 3 runs (4 atoms): from 3 s (147 k-points, spin-polarised) to 3 s (600 k-points, light settings) on 4 vCPUs (AMD EPYC), summing to 9 s.", "PBE+D3 relaxation (4 atoms, 600 k-points, 5 steps): 4 s on 4 vCPUs (AMD EPYC).", "PBE+D3 relaxation (4 atoms, 3,888 k-points, 4 steps): 4 s on 16 vCPUs (AMD EPYC).", "PBE+D3 single point with band energies, 4 runs (4 atoms, 800 k-points): from 3 s (bands at 6 k-points) to 16 s (bands at 991 k-points) on 4 vCPUs (AMD EPYC), summing to 27 s.", "s-dftd3, D3 dispersion energies at several volumes (4 atoms): 1 s on 4 vCPUs (Intel Xeon).", "Together these used 3.8 vCPU-minutes."]}}